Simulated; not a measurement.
{"material": "La(111) on HfN(110) (rock salt structure)", "family": "metal films on conducting carbides and nitrides", "design": {"metal": "La(111)", "substrate": "HfN(110)"}, "interface": "La(111) on HfN(110) (rock salt structure)", "metal_structure": "fcc", "model": "A clean film on a clean face, at 0 K. It is strained to a common cell with at least six of its atoms to a layer, and never to a smaller one or a multiple of that, even where the two lattices match, so it usually meets the face at many different sites. The work of adhesion is the work to part them, or twice the metal's surface energy if that is less. The contact angle follows from it by the Young–Dupré equation.", "method": "r²SCAN+rVV10 with PAW at 450 eV, in the DFT code. The learned potential PET-MAD searched for the face's reconstruction and the film's placing, and DFT relaxed the lowest that it found, with the ceramic's lower half held and the film's outer layers rigid. There is no dipole correction. Each material's crystal and surface energy, and an insulator's band edges, were calculated once beforehand, and aren't among this design's timed runs.", "check_against_measurements": {"summary": "The work of adhesion was compared with published wetting, mostly read at second hand (Samsonov 1980, Xiao 1996, Nicholas 1998, Frage 2002, and others). Nearly all is of liquid drops, whose works were divided by 0.78, the median ratio of the liquids' measured tensions to the calculated surface energies. Only six pairs on these crystals were scored, too few for a verdict. Changes between Ag, Cu, Co and Ni on TiN were 0.89 J/m² off, against 1.68 for predicting none. The one change of substrate was 2.7 J/m² off, against a single doubtful angle for Co on ZrN, so the least change is supported only for a change of metal. On TiN and TiC, Ag, Cu, Co and Sn came out 0.5 to 1.2 J/m² too high. Pairs that reacted in the laboratory or were disputed were left out, though some are allowed here, such as Co on TiC. The angle was not scored, and the height is unchecked. Those six are all on the rock salt structure. Two that were found later, Cu on Mo₂C and Ag on Ti₂SnC, were missed by 0.1 and 0.2 J/m². The second was calculated to wet fully, so its value is just twice silver's surface energy. The other structures are unchecked, as are films of Sb, Bi and compounds.", "properties": {"work of adhesion": {"bar": "missed, with an error in a change of 1.30 J/m² where at most 0.45 was allowed, on 4 independent changes where 8 were needed", "least_change_taken_as_resolved": "1.5 J/m²"}}}, "caution": "Some of these results are doubtful; see the notes after them.", "work_of_adhesion_J_per_m2": 1.7, "work_to_part_J_per_m2": 3.3, "work_to_part_before_sides_relax_J_per_m2": 3.95, "work_to_part_by_PET_MAD_J_per_m2": 2.93, "given_back_as_sides_relax_J_per_m2": {"film": 0.57, "ceramic": 0.08}, "contact_angle_degrees": 0, "metal_surface_energy_J_per_m2": 0.85, "ceramic_surface_energy_mean_of_both_faces_J_per_m2": 3.13, "first_layer_above_highest_ceramic_atom_angstrom": 2.21, "first_layer_to_nearest_ceramic_atom": {"La–N": {"least_angstrom": 2.6, "mean_angstrom": 2.86, "film_atoms": 7, "film_atoms_near_the_least": 6, "near_means_within_angstrom": 0.35}, "La–Hf": {"least_angstrom": 3.16, "mean_angstrom": 3.34, "film_atoms": 7, "film_atoms_near_the_least": 6, "near_means_within_angstrom": 0.35}}, "in_the_top_angstrom_of_a_cell_of_the_bare_face": "1 Hf and 1 N", "area_angstrom2": 86.5, "film_principal_strains": [0.0464, -0.0033], "angle_as_laid_between_film_shortest_in_plane_bond_and_face_shortest_repeat_degrees": 31.2, "k_mesh": [4, 2, 1], "structure_relaxed_by_PET_MAD": {"cell_angstrom": [[-6.385, 0.0, 0.0], [-3.193, -13.545, 0.0], [0.0, 0.0, 30.373]], "elements": ["N", "N", "N", "N", "N", "N", "Hf", "Hf", "Hf", "Hf", "Hf", "Hf", "N", "N", "N", "N", "N", "N", "Hf", "Hf", "Hf", "Hf", "Hf", "Hf", "N", "N", "N", "N", "N", "N", "Hf", "Hf", "Hf", "Hf", "Hf", "Hf", "N", "N", "N", "N", "N", "N", "Hf", "Hf", "Hf", "Hf", "Hf", "Hf", "N", "N", "N", "N", "N", "N", "Hf", "Hf", "Hf", "Hf", "Hf", "Hf", "N", "N", "N", "N", "N", "N", "Hf", "Hf", "Hf", "Hf", "Hf", "Hf", "La", "La", "La", "La", "La", "La", "La", "La", "La", "La", "La", "La", "La", "La", "La", "La", "La", "La", "La", "La", "La", "La", "La", "La", "La", "La", "La", "La"], "positions_angstrom": [[-6.387, -6.768, 5.567], [-6.387, -2.253, 5.567], [-3.194, -6.768, 5.567], [-3.194, -2.253, 5.567], [-6.387, -11.283, 5.567], [-3.194, -11.283, 5.567], [-6.387, -9.026, 5.5], [-6.387, -4.511, 5.5], [-3.194, -9.026, 5.5], [-3.194, -4.511, 5.5], [-6.387, -13.541, 5.5], [-3.194, -13.541, 5.5], [-4.79, -9.025, 7.036], [-4.79, -4.51, 7.036], [-7.983, -9.025, 7.036], [-1.598, -4.51, 7.036], [-4.79, -13.54, 7.036], [-7.983, -13.54, 7.036], [-4.791, -6.768, 6.962], [-4.791, -2.253, 6.962], [-1.598, -6.768, 6.962], [-1.598, -2.253, 6.962], [-4.791, -11.283, 6.962], [-7.983, -11.283, 6.962], [-6.385, -6.773, 8.647], [-6.385, -2.258, 8.647], [-3.193, -6.773, 8.647], [-3.193, -2.258, 8.647], [-6.385, -11.288, 8.647], [-3.193, -11.288, 8.647], [-6.385, -9.03, 8.647], [-6.385, -4.515, 8.647], [-3.193, -9.03, 8.647], [-3.193, -4.515, 8.647], [-3.193, 0.0, 8.647], [0.0, 0.0, 8.647], [-4.79, -9.029, 10.248], [-4.787, -4.51, 10.27], [-7.982, -9.03, 10.247], [-1.597, -4.51, 10.267], [-1.597, -0.003, 10.267], [-4.787, -0.004, 10.269], [-4.791, -6.766, 10.246], [-4.792, -2.256, 10.28], [-1.601, -6.767, 10.246], [-1.598, -2.256, 10.284], [-4.793, -11.291, 10.246], [-7.984, -11.291, 10.246], [-6.387, -6.762, 11.826], [-6.38, -2.26, 11.901], [-3.195, -6.786, 11.826], [-3.195, -2.259, 11.9], [-6.387, -11.279, 11.825], [-3.195, -11.302, 11.825], [-6.391, -9.023, 11.9], [-6.387, -4.502, 11.945], [-3.197, -9.041, 11.899], [-3.193, -4.522, 11.949], [-6.385, -13.541, 11.948], [-3.195, -13.563, 11.944], [-4.794, -9.035, 13.425], [-4.788, -4.532, 13.442], [-7.987, -9.032, 13.427], [-1.593, -4.538, 13.445], [-4.786, -13.528, 13.445], [-7.98, -13.534, 13.442], [-4.795, -6.802, 13.372], [-4.767, -2.257, 13.502], [-1.597, -6.795, 13.373], [-1.607, -2.256, 13.506], [-4.79, -11.267, 13.372], [-7.988, -11.259, 13.372], [-6.373, -4.398, 15.535], [-9.314, -2.264, 16.822], [-6.367, -0.121, 15.535], [-6.405, -8.768, 15.498], [-9.596, -5.114, 15.529], [-12.788, -12.946, 15.529], [-9.594, -9.298, 15.501], [-9.973, -4.451, 19.149], [-6.542, -2.251, 18.978], [-9.984, -0.047, 19.163], [-9.732, -8.003, 18.849], [-13.27, -6.221, 18.658], [-10.094, -11.837, 18.656], [-12.923, -10.047, 18.849], [-12.211, -4.199, 21.853], [-9.018, -2.264, 21.853], [-5.826, -0.329, 21.853], [-12.211, -8.069, 21.853], [-9.018, -6.134, 21.853], [-12.211, -11.939, 21.853], [-9.018, -10.004, 21.853], [-7.954, -4.199, 24.873], [-11.146, -2.264, 24.873], [-7.954, -0.329, 24.873], [-7.954, -8.069, 24.873], [-11.146, -6.134, 24.873], [-14.339, -11.939, 24.873], [-11.146, -10.004, 24.873]]}, "structure_relaxed_by_DFT": {"cell_angstrom": [[-6.385, 0.0, 0.0], [-3.193, -13.545, 0.0], [0.0, 0.0, 30.373]], "elements": ["N", "N", "N", "N", "N", "N", "Hf", "Hf", "Hf", "Hf", "Hf", "Hf", "N", "N", "N", "N", "N", "N", "Hf", "Hf", "Hf", "Hf", "Hf", "Hf", "N", "N", "N", "N", "N", "N", "Hf", "Hf", "Hf", "Hf", "Hf", "Hf", "N", "N", "N", "N", "N", "N", "Hf", "Hf", "Hf", "Hf", "Hf", "Hf", "N", "N", "N", "N", "N", "N", "Hf", "Hf", "Hf", "Hf", "Hf", "Hf", "N", "N", "N", "N", "N", "N", "Hf", "Hf", "Hf", "Hf", "Hf", "Hf", "La", "La", "La", "La", "La", "La", "La", "La", "La", "La", "La", "La", "La", "La", "La", "La", "La", "La", "La", "La", "La", "La", "La", "La", "La", "La", "La", "La"], "positions_angstrom": [[-6.387, -6.768, 5.567], [-6.387, -2.253, 5.567], [-3.194, -6.768, 5.567], [-3.194, -2.253, 5.567], [-6.387, -11.283, 5.567], [-3.194, -11.283, 5.567], [-6.387, -9.026, 5.5], [-6.387, -4.511, 5.5], [-3.194, -9.026, 5.5], [-3.194, -4.511, 5.5], [-6.387, -13.541, 5.5], [-3.194, -13.541, 5.5], [-4.79, -9.025, 7.036], [-4.79, -4.51, 7.036], [-7.983, -9.025, 7.036], [-1.598, -4.51, 7.036], [-4.79, -13.54, 7.036], [-7.983, -13.54, 7.036], [-4.791, -6.768, 6.962], [-4.791, -2.253, 6.962], [-1.598, -6.768, 6.962], [-1.598, -2.253, 6.962], [-4.791, -11.283, 6.962], [-7.983, -11.283, 6.962], [-6.385, -6.773, 8.647], [-6.385, -2.258, 8.647], [-3.193, -6.773, 8.647], [-3.193, -2.258, 8.647], [-6.385, -11.288, 8.647], [-3.193, -11.288, 8.647], [-6.385, -9.03, 8.647], [-6.385, -4.515, 8.647], [-3.193, -9.03, 8.647], [-3.193, -4.515, 8.647], [-3.193, 0.0, 8.647], [0.0, 0.0, 8.647], [-4.789, -9.03, 10.254], [-4.79, -4.511, 10.272], [-7.982, -9.029, 10.255], [-1.595, -4.512, 10.271], [-1.595, -0.002, 10.271], [-4.79, -0.004, 10.272], [-4.788, -6.768, 10.255], [-4.788, -2.257, 10.28], [-1.597, -6.768, 10.255], [-1.599, -2.257, 10.285], [-4.79, -11.292, 10.256], [-7.981, -11.291, 10.254], [-6.388, -6.765, 11.812], [-6.386, -2.258, 11.882], [-3.191, -6.781, 11.818], [-3.191, -2.258, 11.873], [-6.383, -11.28, 11.818], [-3.196, -11.296, 11.811], [-6.387, -9.027, 11.913], [-6.384, -4.496, 11.941], [-3.194, -9.034, 11.912], [-3.192, -4.525, 11.942], [-6.385, -13.537, 11.941], [-3.191, -13.565, 11.94], [-4.789, -9.032, 13.421], [-4.791, -4.532, 13.43], [-7.981, -9.029, 13.421], [-1.59, -4.535, 13.432], [-4.783, -13.525, 13.431], [-7.983, -13.529, 13.429], [-4.794, -6.795, 13.359], [-4.764, -2.258, 13.462], [-1.594, -6.788, 13.371], [-1.612, -2.257, 13.469], [-4.786, -11.274, 13.371], [-7.987, -11.266, 13.358], [-6.362, -4.399, 15.512], [-9.357, -2.257, 16.784], [-6.36, -0.12, 15.512], [-6.385, -8.875, 15.471], [-9.598, -5.094, 15.503], [-12.792, -12.965, 15.505], [-9.578, -9.188, 15.472], [-10.058, -4.4, 19.162], [-6.653, -2.259, 18.947], [-10.056, -0.12, 19.168], [-9.986, -7.977, 18.971], [-13.268, -6.281, 18.724], [-10.082, -11.792, 18.719], [-13.189, -10.08, 18.975], [-12.174, -4.196, 21.905], [-8.982, -2.261, 21.905], [-5.789, -0.326, 21.905], [-12.174, -8.066, 21.905], [-8.982, -6.131, 21.905], [-12.174, -11.936, 21.905], [-8.982, -10.001, 21.905], [-7.918, -4.196, 24.925], [-11.11, -2.261, 24.925], [-7.918, -0.326, 24.925], [-7.918, -8.066, 24.925], [-11.11, -6.131, 24.925], [-14.303, -11.936, 24.925], [-11.11, -10.001, 24.925]]}, "work_of_adhesion_is_capped": "The calculated work to part is larger than the metal's own work of cohesion, so the work of adhesion is the latter. The work to part is the interface's, and a margin of under about 0.1 J/m² doesn't settle which would break first.", "notes_on_the_results": {"warnings": ["The first layer's atoms have moved sideways against one another by 0.7 Å in rms, so that layer has turned or rearranged under the rest of the film, and the results are for that structure. In PET-MAD this placing takes 2.93 J/m² to part, against a median of 2.93 for all 16."]}, "run_times": ["search of a film's placings with PET-MAD (100 atoms): 46 s on 16 vCPUs (AMD EPYC).", "r²SCAN+rVV10 relaxation of a slab, 5 runs (28 to 100 atoms): 73 to 981 s each on 16 vCPUs (AMD EPYC, Intel Xeon)."]}